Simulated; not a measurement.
{"formula": "CaH2", "space_group": "Pnma", "property": "point defect", "of": {"defect": "Li on Ca's site"}, "method": {"name": "DD-RSH-CAM supercell at one k-point, with the atoms held where r²SCAN left them after a search in PBEsol, and corrected for its size", "program": "VASP 6.6.1, with our DFT code for the band gap and the permittivities, and pydefect 0.10.1 for the correction", "known_error": "Four deep acceptors' levels were 0.4 to 1.2 eV deeper than measured."}, "notes": ["Charges from +1 to −1 were calculated, in a supercell of 72 atoms whose images lie 9.6 Å apart. There, at one mean-value k-point, away from Γ, VASP relaxed ten defect structures with PBEsol, and then, with r²SCAN, the best at each charge that the defect held. A relaxation stops, often at its first step in the second functional, once it is predicted to gain under 4 meV more in the first or 8 meV in the second, and that gain is counted. One that runs out of steps may have up to 50 meV left. The size correction (after Kumagai and Oba) uses a static permittivity of 10.5 to 11.1 by axis.", "VASP then ran DD-RSH-CAM on four of the defect's structures and on the perfect cell, with the atoms held. Those are the states that were stable in r²SCAN or might become so, and the hybrid hasn't tested any other charge. The valence-band top is the perfect cell's highest level, moved by r²SCAN's step from its k-point to the true top, and the gap of 5.0 eV is DD-RSH-CAM's by our DFT code. DD-RSH-CAM's share of exact exchange falls from 100% at short range to 24% at long range, which is the inverse of the crystal's electronic permittivity, and is half way between at 0.4 Å.", "This Li has no valence electron left to give once the defect's charge is −1, so at +1 the further holes are on the host's atoms. Only the nearest neighbours are listed, so longer bonds may be left out.", "The remaining notes are on the crystal's structure and ground state.", "The gap in r²SCAN is typically 20 to 30% too narrow, by our tests."], "caution": "Some of these results are doubtful; see the notes after them.", "structure": {"cell": {"a": 5.888, "b": 3.555, "c": 6.759}, "sites": [["Ca", "4c", 0.2392, 0.25, 0.1111], ["H", "4c", 0.3557, 0.25, 0.4278], ["H", "4c", 0.4737, 0.25, 0.8238]], "relaxed_in": "r²SCAN", "starting_structure": "a measured one from the Crystallography Open Database"}, "values": {"host_band_gap_eV": 5.02, "stable_charges": [1, -1], "transition_levels": [{"charges": "+1/-1", "above_valence_band_eV": 2.23, "below_conduction_band_eV": 2.79}]}, "ground_state": {"method": "r²SCAN", "program": "our DFT code", "energy_above_hull_meV_per_atom": 0, "magnetic_order": "none"}, "notes_on_the_results": {"notes": ["As the Fermi level rises through the gap, the defect's charge goes from +1 to −1. (+1/−1) lies 2.23 eV above the valence-band top and 2.79 eV below the conduction-band bottom. It takes more than one electron at once (negative U), and there the charge 0 lies 0.70 eV higher.", "Counting from the valence-band top, the study from r²SCAN's energies, in HSE06's gap of 4.1 eV, has (+1/−1) at 1.60 eV. That puts (+1/−1) 2.46 eV below HSE06's conduction-band bottom.", "At a charge of −1, it has 4 H at 1.96 to 2.30 Å, where Ca had 9 H at 2.24 to 2.61 Å (of which 5 H are now 2.49 to 2.98 Å away), and lies 0.4 Å off the site. At a charge of +1, it has 7 H at 1.93 to 2.65 Å, where Ca had 9 H at 2.24 to 2.61 Å (of which 2 H are now 2.84 to 3.44 Å away), and lies 0.7 Å off the site, and one H atom has moved 1.5 Å towards the defect's site, and two H have formed a bond of 0.78 Å.", "At a charge of +1, DD-RSH-CAM leaves a force of 1.0 eV/Å, net of any in the perfect cell, on an atom, so that state might gain up to some tenths of an eV by relaxing.", "The remaining notes are on the crystal's structure and ground state.", "Only estimates put some other structures of this formula higher, so one may still be lower. They rest partly on a stored DFT result in VASP's r²SCAN, shifted by a fit to the scale of our DFT code's r²SCAN, and partly on a structure that a learned potential relaxed, and DFT didn't."]}, "run_times": {"this_property": ["Our DFT code, r²SCAN DFPT permittivity and Born charges with their ground state (12 atoms, 60 k-points, further k-points of its own for the field's response): 8 s on 16 vCPUs (AMD EPYC).", "Our DFT code, RPA@r²SCAN dielectric matrix at one q-point with its ground state (12 atoms, 4 k-points, 1,270 empty bands, 150 eV screening cutoff): 17 s on 16 vCPUs (AMD EPYC).", "Our DFT code, DD-RSH-CAM single point (12 atoms, 54 k-points): 16 s on 16 vCPUs (AMD EPYC).", "Our DFT code, DD-RSH-CAM's screened stand-in single point with band energies (12 atoms, 54 k-points, bands at 5 k-points): 43 s on 16 vCPUs (AMD EPYC).", "Our DFT code, r²SCAN single point (12 atoms, 60 k-points): 5 s on 4 vCPUs (AMD EPYC).", "Our DFT code, HSE06 single point with band energies (12 atoms, 54 k-points, bands at 5 k-points): 27 s on 16 vCPUs (AMD EPYC).", "Our DFT code, r²SCAN single point with band energies (12 atoms, 160 k-points, bands at 4 k-points): 8 s on 4 vCPUs (AMD EPYC).", "Our DFT code, r²SCAN DFPT Γ-point phonons, permittivity and Born charges with their ground state (12 atoms, 60 k-points, further k-points of its own for the field's response): 12 s on 16 vCPUs (AMD EPYC).", "pydefect, finite-size charge corrections, 39 runs: 2 to 4 s each on 4 vCPUs (AMD EPYC), summing to 1.7 min.", "Its runs, timed or not, include those on the perfect crystal, and the semilocal search for the defect's structures."]}}